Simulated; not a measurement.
{"formula": "Hf2Cu2Ga3", "space_group": "C2/m", "property": "plasma frequency and Fermi velocity", "method": {"name": "r²SCAN", "program": "The DFT code and BoltzTraP2 26.3.1", "known_error": "In our tests on 28 metals, its plasma frequencies missed the measured ones by 13% in the median and were mostly too high, most of all in the magnets Fe and FeSn, at 1.7 and 2.6 times the measured."}, "notes": ["BoltzTraP2 interpolated the bands from 523 irreducible k-points. The sums over the Fermi surface are at 300 K, without spin–orbit coupling. The plasma frequency is Drude's, unscreened. All electrons are taken to have one mean free path λ, which isn't calculated. Correlations that make electrons heavier are left out."], "values": {"plasma_frequency_eV": 4.13, "rms_fermi_velocity_1e5_m_per_s": 5.38, "resistivity_times_mean_free_path_1e-16_ohm_m2": 16.3, "lowest_plasma_frequency_eV": 3.45, "highest_plasma_frequency_eV": 4.61, "resistivity_times_mean_free_path_along_best_axis_1e-16_ohm_m2": 13.6, "resistivity_times_mean_free_path_along_worst_axis_1e-16_ohm_m2": 21.0}, "structure": {"cell": {"a": 9.736, "b": 4.007, "c": 6.156, "beta": 113.23}, "sites": [["Hf", "4i", 0.3503, 0, 0.2302], ["Cu", "4i", 0.093, 0, 0.4237], ["Ga", "2a", 0, 0, 0], ["Ga", "4i", 0.3443, 0, 0.7395]], "relaxed_in": "r²SCAN", "starting_structure": "a calculated one from the Alexandria database"}, "ground_state": {"method": "r²SCAN", "program": "dft", "energy_above_hull_meV_per_atom": 67, "magnetic_order": "none"}, "notes_on_the_results": {"notes": ["The plasma frequency is 4.61 eV along b, 4.26 at 8° from [101] and 3.45 at 19° from [10−1], with a root mean square of 4.13. On their own k-mesh, these sums have 0.36 states per eV and atom at the Fermi level.", "The resistivity times λ is 13.6 × 10⁻¹⁶ Ω m² along b, 15.7 at 15° from the normal to the bc plane and 21.0 at 15° from c, with a harmonic mean of 16.3.", "The remaining notes are on the crystal's structure and ground state.", "Another structure of this formula, one from Alexandria in space group Cmcm, lies 46 meV per atom below the crystal."]}, "run_times": {"this_property": ["r²SCAN single point with band energies, 3 runs (7 atoms, 480 k-points): from 14 s (bands at 186 k-points) to 22 s (bands at 523 k-points) on 16 vCPUs (Intel Xeon), summing to 57 s.", "BoltzTraP2, band interpolation and Boltzmann transport, 2 runs (7 atoms, 4 bands): 4 s (186 irreducible k-points) and 4 s (523 irreducible k-points) on 4 vCPUs (AMD EPYC).", "Together these used 16 vCPU-minutes."]}}